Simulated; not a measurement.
{"formula": "Eu2SiO3Cl2", "space_group": "I4/m", "property": "refractive index and optical absorption", "method": {"name": "r²SCAN by independent particles, moved to HSE06's gap, without excitons, local fields, phonons or spin–orbit coupling", "program": "dft", "known_error": "We have no test on magnets, and in our tests on 54 other crystals with direct gaps over 1.2 eV, it missed the refractive index measured below the gap by 3% on average."}, "notes": ["The onsets share the error of HSE06's gap. In our tests on three rock-salt chalcogenides of divalent europium, HSE06's gap was 1 to 1.5 eV narrower than the measured one, and we have no test on its other compounds.", "The remaining notes are on the crystal's structure and ground state.", "r²SCAN can make the volume of a compound of divalent Eu 5% too small.", "r²SCAN puts europium's filled 4f states too high, so the real gap may be much wider than r²SCAN's.", "r²SCAN can choose the wrong magnetic order, or give one to a crystal that really has none."], "caution": "Some of these results are doubtful; see the notes after them.", "values": {"refractive_index_at_long_wavelengths": 1.79, "electronic_permittivity": 3.2, "refractive_index_at_589_nm": 1.83, "refractive_index_at_589_nm_by_polarisation": {"across c": 1.84, "along c": 1.82}, "birefringence_at_long_wavelengths": 0.023, "birefringence_at_589_nm": 0.02, "abbe_number": 24, "onset_of_direct_absorption_at_1_per_μm_eV": 3.48, "onset_above_band_gap_eV": 0.44, "onset_of_direct_absorption_at_10_per_μm_eV": 3.93, "direct_absorption_at_589_nm_per_μm": 0, "efficiency_of_an_ideal_solar_cell_0.5_μm_thick_by_direct_absorption_percent": 1.6}, "structure": {"cell": {"a": 11.147, "c": 9.49}, "sites": [["Eu", "16i", 0.082, 0.2503, 0.2274], ["Si", "8h", 0.3171, 0.4042, 0], ["O", "8h", 0.3357, 0.5512, 0], ["O", "16i", 0.1282, 0.7542, 0.353], ["Cl", "4d", 0, 0.5, 0.25], ["Cl", "4e", 0, 0, 0.204], ["Cl", "8h", 0.1012, 0.7491, 0]], "relaxed_in": "r²SCAN", "starting_structure": "a measured one from the Crystallography Open Database"}, "ground_state": {"method": "r²SCAN", "program": "dft", "energy_above_hull_meV_per_atom": 0, "magnetic_order": "ferromagnetic"}, "notes_on_the_results": {"notes": ["Every transition is moved up by 2.06 eV, which makes the least direct gap 3.04 eV, as in HSE06. That is also its band gap.", "The transition across r²SCAN's least direct gap, at Γ, is forbidden or nearly so: its Kane energy 2|p|²/m is under 0.01 eV. No transition at that point up to 3.0 eV higher has a mean Kane energy of 1 eV.", "Direct absorption that is under 1 per μm, but can still matter in a thick piece, begins at the least direct gap of 3.04 eV.", "Some polarisation reaches 1 per μm at 3.41 eV, and at 3.54 eV all of them do, a spread of 0.13 eV. By axis, it is first reached at 3.54 eV across c and 3.41 eV along c.", "Up to 10 eV, the mean ε₂, smoothed by 0.1 eV, has a peak of 1.4 at 4.1 eV.", "Sunlight (AM1.5G) offers 1.6 mA/cm² above the band gap of 3.04 eV, of which a film 500 nm thick on a mirror, with no reflection at its front, absorbs 0.6. With only the radiative loss of a perfect absorber with that gap, a film's efficiency would be 1.6%. That is as uncertain as the absorption near the edge.", "The shift exceeds the gap that it corrects, so the strength of the absorption near the edge is uncertain. Where that absorption is strong, the index is uncertain too, even at long wavelengths. In a magnet one shift for all transitions is crude, and those within an ion's own shell, which colour many such crystals, are missing. r²SCAN misplaces the f levels of Eu, so the transitions from or to them are unreliable."]}, "run_times": {"this_property": ["HSE06 single point with band energies (32 atoms, 3×3×3 k-mesh, bands at 4 k-points, spin-polarised): 79 s on 32 vCPUs (AMD EPYC).", "r²SCAN single point with independent-particle optics (32 atoms, 4×4×4 k-mesh, 380 bands, k·p interpolation between the k-points, spin-polarised): 99 s on 16 vCPUs (AMD EPYC).", "r²SCAN single point with independent-particle optics (32 atoms, 4×4×4 k-mesh, 1 k-point for the optics, 140 empty bands, spin-polarised): 71 s on 16 vCPUs (AMD EPYC).", "Together these used 87 vCPU-minutes."]}}